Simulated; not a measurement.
{"formula": "Np2O5", "space_group": "C2/c", "property": "a calculation that gave no result", "of": {"calculation": "the phonons' Boltzmann equation", "settings": {"functional": "r2SCAN", "temperature": 300, "grain": 100}}, "method": {"name": "the phonons' Boltzmann equation, for the crystal as relaxed in r²SCAN", "program": "dft"}, "notes": ["The remaining notes are on the crystal's structure and ground state.", "A measured crystal that otherwise matches it is reported with a distortion to a lower symmetry, which the calculated one lacks.", "A partly filled 5f shell has several states in r²SCAN, and a calculation can end in one that is up to 0.1 eV per atom above the lowest, with another gap and another ranking of the magnetic orders.", "The ground state's moments on neptunium are the spins alone, without the orbital moments that spin–orbit coupling brings. The real moments on neptunium, and their order, may be quite different, or they may vanish.", "r²SCAN puts the filled 5f levels of neptunium too high and the empty ones too low, so the real gap may be much wider than r²SCAN's, as it was by 1.5 to 2 eV in our tests of three dioxides.", "With spin–orbit coupling a gap in r²SCAN is usually too narrow, so it needn't be nearer the real one than the gap without.", "r²SCAN can choose the wrong magnetic order, or give one to a crystal that really has none."], "caution": "The crystal's structure or ground state is in some doubt; see the notes after the results.", "structure": {"cell": {"a": 9.348, "b": 6.625, "c": 8.14, "beta": 116.15}, "sites": [["Np", "4a", 0, 0, 0], ["Np", "4e", 0, 0.459, 0.25], ["O", "4e", 0, 0.1007, 0.25], ["O", "8f", 0.0101, 0.294, 0.9669], ["O", "8f", 0.2226, 0.4639, 0.3558]], "relaxed_in": "r²SCAN", "starting_structure": "a measured one from the Crystallography Open Database"}, "ground_state": {"method": "r²SCAN", "program": "dft", "energy_above_hull_meV_per_atom": 0, "magnetic_order": "antiferromagnetic"}, "notes_on_the_results": {"notes": ["The conductivity isn't settled, since in 1 of the first 2 pairs of displaced supercells the electrons settled with other magnetic moments than the crystal's at rest.", "The remaining notes are on the crystal's structure and ground state.", "The crystal's relaxation began in space group P2/c with 28 atoms in the primitive cell, and ended within 0.03 Å of the higher symmetry of space group C2/c.", "The ground state's band edges weren't searched for again with spin–orbit coupling, so its gap with that may be too wide."]}, "run_times": {"this_calculation": ["Drawing of randomly displaced supercells: 4 s on 4 vCPUs (AMD EPYC).", "r²SCAN single point, with its SCF unconverged, 4 runs (spin-polarised): from 26 min (168 atoms, 2 k-points) to 78 min (280 atoms, 1 k-point) on 16 vCPUs (Intel Xeon), summing to 3.3 h.", "r²SCAN single point, 3 runs (spin-polarised): from 2.3 h (168 atoms, 2 k-points) to 5.5 h (280 atoms, 1 k-point) on 32 vCPUs, summing to 13 h.", "r²SCAN single point, unfinished (168 atoms, 2 k-points, spin-polarised): 5.0 h on 32 vCPUs (Intel Xeon).", "Together these used 637 vCPU-hours."]}}